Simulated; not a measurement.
{"formula": "C12H12Br4O2", "space_group": "C2/c", "property": "band gap", "method": {"name": "HSE06, without phonons or spin–orbit coupling, but for the values that name the coupling", "program": "dft", "known_error": "In our tests on crystals of molecules or rare-gas atoms, HSE06's gap was 2 to 4.6 eV narrower than our G₀W₀'s and 3.8 narrower than one measured band gap, though 0.3 above one edge of absorption."}, "notes": ["HSE06's band edges were sought on its k-mesh, at points where the ground state's bands lie at or near their edges, and where its own levels pointed to a narrower gap. So a place that symmetry doesn't fix is usually taken from those bands, and is only rough.", "Coordinates of k are in the reciprocal axes of the conventional cell."], "values": {"band_gap_eV": 4.37, "gap_type": "indirect", "valence_top_at": "zone-boundary point k = (1, 0, 0)", "conduction_bottom_at": "near k = (0.44, 0, −0.56)", "least_direct_gap_eV": 4.48, "least_direct_gap_at": "zone-boundary point k = (1, 0, 0)", "band_gap_with_spin_orbit_eV": 4.36}, "structure": {"cell": {"a": 17.263, "b": 12.45, "c": 7.271, "beta": 115.03}, "sites": [["C", "8f", 0.0428, 0.0484, 0.268], ["C", "8f", 0.0431, 0.1474, 0.7675], ["C", "8f", 0.048, 0.3505, 0.807], ["C", "8f", 0.0842, 0.0487, 0.7845], ["C", "8f", 0.0923, 0.2493, 0.7813], ["C", "8f", 0.1783, 0.3198, 0.6299], ["H", "8f", 0.0754, 0.4218, 0.7717], ["H", "8f", 0.0762, 0.1239, 0.2838], ["H", "8f", 0.1546, 0.2433, 0.9128], ["H", "8f", 0.1675, 0.4047, 0.6507], ["H", "8f", 0.189, 0.3114, 0.4934], ["H", "8f", 0.2355, 0.2925, 0.7613], ["O", "8f", 0.1063, 0.2559, 0.6027], ["Br", "8f", 0.0769, 0.3673, 0.1011], ["Br", "8f", 0.2009, 0.0452, 0.8292]], "relaxed_in": "r²SCAN+rVV10", "starting_structure": "a measured one from the Crystallography Open Database"}, "ground_state": {"method": "r²SCAN+rVV10", "program": "dft", "energy_above_hull_meV_per_atom": 233, "band_gap_eV": 3.52, "magnetic_order": "none"}, "notes_on_the_results": {"notes": ["The gap with spin–orbit coupling is HSE06's, less the 0.01 eV that the coupling takes from the gap in r²SCAN on this structure.", "The remaining notes are on the crystal's structure and ground state.", "Its volume ends 5% smaller than in the measured structure from which it began. The calculation leaves out thermal and zero-point expansion."]}, "run_times": {"this_property": ["HSE06 single point with band energies (60 atoms, 12 k-points, bands at 4 k-points): 23 s on 32 vCPUs (AMD EPYC).", "r²SCAN single point, 2 runs (60 atoms): 7 s (18 k-points) and 21 s (72 k-points) on 16 vCPUs.", "r²SCAN single point with band energies, 2 runs (60 atoms, 18 k-points): 31 s (bands at 31 k-points) and 35 s (bands at 59 k-points) on 16 vCPUs.", "r²SCAN+SOC single point with band energies (60 atoms, 18 k-points, with a search for the band edges over many further k-points): 32 s on 16 vCPUs (AMD EPYC).", "Together these used 46 vCPU-minutes.", "Of these, the runs added for a study of the band edges with spin–orbit coupling (methods run: r²SCAN, r²SCAN+SOC) used 34 vCPU-minutes.", "A calculation may also rest on runs that weren't added for it."]}}